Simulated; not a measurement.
{"formula": "HfTiO4", "space_group": "P-1", "property": "refractive index and optical absorption", "method": {"name": "r²SCAN by independent particles, moved to HSE06's gap, without excitons, local fields, phonons or spin–orbit coupling", "program": "dft", "known_error": "In our tests on 54 crystals with direct gaps over 1.2 eV, it missed the refractive index measured below the gap by 3% on average, while Abbe numbers were about a quarter too high, and absorption near the edge was often only half the measured."}, "notes": ["The onsets share the error of HSE06's gap. In our tests on 35 oxides of early transition metals to which it gave over 4 eV, HSE06's gap was always wider than the measured one, mostly an edge of absorption, by 1.0 eV on average.", "Coordinates of k are in the reciprocal axes of the conventional cell.", "The remaining notes are on the crystal's structure and ground state.", "In a wide-gap oxide of Ti, V, Nb, Ta, Mo or W, the gap in r²SCAN is typically 0 to 15% below the measured edge of absorption, by our tests."], "values": {"refractive_index_at_long_wavelengths": 2.2, "electronic_permittivity": 4.83, "refractive_index_at_589_nm": 2.25, "refractive_index_at_589_nm_by_polarisation": {"at 15° from c": 2.19, "at 17° from b": 2.24, "at 20° from a": 2.32}, "birefringence_at_long_wavelengths": 0.112, "birefringence_at_589_nm": 0.123, "abbe_number": 31, "onset_of_direct_absorption_at_1_per_μm_eV": 5.05, "onset_above_band_gap_eV": 0.13, "onset_of_direct_absorption_at_10_per_μm_eV": 5.25, "direct_absorption_at_589_nm_per_μm": 0, "efficiency_of_an_ideal_solar_cell_0.5_μm_thick_by_direct_absorption_percent": 0.0}, "measured": ["Measured on HfTiO4 (orthorhombic, Pbcn): refractive index 2.08 (film, at 550 nm, as deposited, XPS Hf:Ti 0.48:0.52).", "Measured on HfTiO4 (orthorhombic, Pbcn): refractive index 2.2 (film, at 550 nm, annealed, XPS Hf:Ti 0.38:0.62)."], "structure": {"cell": {"a": 4.88, "b": 5.021, "c": 5.354, "alpha": 94.65, "beta": 92.22, "gamma": 94.22}, "sites": [["Hf", "2i", 0.0248, 0.2801, 0.2184], ["Ti", "2i", 0.473, 0.2427, 0.6911], ["O", "2i", 0.218, 0.0831, 0.8826], ["O", "2i", 0.2474, 0.5915, 0.0779], ["O", "2i", 0.2557, 0.524, 0.5628], ["O", "2i", 0.291, 0.0434, 0.3849]], "relaxed_in": "r²SCAN", "starting_structure": "an ordered model of a disordered alloy, made by putting other elements into a structure from the Materials Project or the Crystallography Open Database and relaxing it with the learned potential PET-OMat"}, "ground_state": {"method": "r²SCAN", "program": "dft", "energy_above_hull_meV_per_atom": 16, "magnetic_order": "none"}, "notes_on_the_results": {"notes": ["Every transition is moved up by 1.30 eV, which makes the least direct gap 5.04 eV, as in HSE06. The band gap in HSE06 is 4.92 eV, and without phonons nothing is absorbed between the two.", "The transition across r²SCAN's least direct gap, at a point near k = (0.1, 0.21, 0.09), is weak: its Kane energy 2|p|²/m is 0.24 eV, as a mean over polarisations. No transition at that point up to 3.0 eV higher has a mean Kane energy of 1 eV.", "Some polarisation reaches 1 per μm at 5.04 eV, and at 5.15 eV all of them do, a spread of 0.11 eV. The first polarisation lies at 37° from a and the last at 53° from a, 90° apart.", "Up to 12 eV, the mean ε₂, smoothed, has peaks of 6.5 at 6.2 eV, 7.1 at 8.7 eV and 4.6 at 11.0 eV."]}, "run_times": {"this_property": ["HSE06 single point with band energies (12 atoms, 48 k-points, bands at 8 k-points): 15 s on 16 vCPUs (AMD EPYC).", "r²SCAN single point with independent-particle optics, 2 runs (12 atoms, 140 k-points): 26 s (1 k-point for the optics, 40 empty bands) and 6.1 min (52 empty bands) on 4 vCPUs (AMD EPYC).", "Together these used 30 vCPU-minutes."]}}